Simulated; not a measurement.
{"formula": "Fe5Si3O12", "space_group": "Cc", "property": "band gap", "method": {"name": "HSE06, without phonons or spin–orbit coupling", "program": "dft", "known_error": "In our tests on 44 magnetic insulators of 3d metals, HSE06 missed the measured gap, mostly an edge of absorption, by 0.7 eV on average, and was usually too wide."}, "notes": ["The least direct gap is taken within one spin.", "HSE06's band edges were sought on its k-mesh, at points where the ground state's bands lie at or near their edges, and where its own levels pointed to a narrower gap. So a place that symmetry doesn't fix is usually taken from those bands, and is only rough.", "Coordinates of k are in the reciprocal axes of the conventional cell.", "The remaining notes are on the crystal's structure and ground state.", "The crystal's structure is within 0.1 Å of space group R-3c.", "r²SCAN+U can choose the wrong magnetic order, or give one to a crystal that really has none.", "With a U, an order of the d orbitals can distort a crystal far more than it really does."], "structure": {"cell": {"a": 11.749, "b": 16.626, "c": 10.156, "beta": 125.18}, "sites": [["Fe", "4a", 0, 0.0005, 0], ["Fe", "4a", 0, 0.1262, 0.7489], ["Fe", "4a", 0.0018, 0.3731, 0.253], ["Fe", "4a", 0.0626, 0.314, 0.6226], ["Fe", "4a", 0.19, 0.0632, 0.3768], ["Fe", "4a", 0.2509, 0.2501, 0.9999], ["Fe", "4a", 0.2519, 0.2495, 0.5013], ["Fe", "4a", 0.3112, 0.437, 0.6244], ["Fe", "4a", 0.4421, 0.1868, 0.3762], ["Fe", "4a", 0.4998, 0.0007, 0.5002], ["Si", "4a", 0.0613, 0.1877, 0.1251], ["Si", "4a", 0.1888, 0.4367, 0.8766], ["Si", "4a", 0.2495, 0.3759, 0.2489], ["Si", "4a", 0.2506, 0.1236, 0.7497], ["Si", "4a", 0.311, 0.0633, 0.1244], ["Si", "4a", 0.4402, 0.3133, 0.8775], ["O", "4a", 0.0016, 0.0976, 0.1177], ["O", "4a", 0.0506, 0.2588, 0.4158], ["O", "4a", 0.0838, 0.208, 0.9837], ["O", "4a", 0.0867, 0.3939, 0.1019], ["O", "4a", 0.1164, 0.4915, 0.4148], ["O", "4a", 0.1355, 0.3458, 0.8781], ["O", "4a", 0.1446, 0.0493, 0.7131], ["O", "4a", 0.1463, 0.0482, 0.9808], ["O", "4a", 0.1472, 0.4382, 0.6924], ["O", "4a", 0.1805, 0.1963, 0.7892], ["O", "4a", 0.2061, 0.1878, 0.3068], ["O", "4a", 0.2308, 0.3542, 0.3928], ["O", "4a", 0.2675, 0.1443, 0.6042], ["O", "4a", 0.2967, 0.3124, 0.6946], ["O", "4a", 0.322, 0.304, 0.211], ["O", "4a", 0.3504, 0.0613, 0.3074], ["O", "4a", 0.3535, 0.4528, 0.0191], ["O", "4a", 0.3544, 0.4509, 0.2865], ["O", "4a", 0.3653, 0.154, 0.1231], ["O", "4a", 0.3843, 0.0084, 0.5872], ["O", "4a", 0.4139, 0.1048, 0.8947], ["O", "4a", 0.417, 0.2945, 0.0187], ["O", "4a", 0.4536, 0.2399, 0.5934], ["O", "4a", 0.4985, 0.4035, 0.8822]], "relaxed_in": "r²SCAN+U (U = 2.5 eV on Fe)", "starting_structure": "a calculated one from the Materials Project"}, "values": {"band_gap_eV": 2.24, "gap_type": "indirect", "valence_top_at": "zone-boundary point k = (0, 1, 0)", "conduction_bottom_at": "Γ", "least_direct_gap_eV": 2.27, "least_direct_gap_at": "near k = (0.14, 0.37, −0.07)", "sizes_of_the_largest_moments_within_atomic_spheres_μB": {"Fe": 4.09, "O": 0.12}}, "ground_state": {"method": "r²SCAN+U", "program": "dft", "energy_above_hull_meV_per_atom": 42, "band_gap_eV": 1.74, "magnetic_order": "ferrimagnetic"}, "notes_on_the_results": {"notes": ["Both edges belong to the minority spin.", "The remaining notes are on the crystal's structure and ground state.", "The crystal's relaxation began in space group Ia-3d with 80 atoms in the primitive cell, and didn't keep that symmetry."]}, "run_times": {"this_property": ["HSE06 single point with band energies, 2 runs (80 atoms, 8 k-points, bands at 2 k-points, spin-polarised): 4.4 to 8.2 min each on 32 vCPUs.", "PBEsol+U single point, 2 runs (80 atoms, 8 k-points, spin-polarised): 29 to 48 s each on 16 vCPUs (AMD EPYC).", "PBEsol+U search for the lowest filling of the orbitals (80 atoms, 8 k-points, spin-polarised, light settings): 3.1 min on 16 vCPUs (AMD EPYC).", "Together these used 7.8 vCPU-hours."]}}